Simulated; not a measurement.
{"formula": "Ni2HfSn", "space_group": "Fm-3m", "property": "relaxed structure and ground state", "method": {"name": "OFR2", "program": "VASP 6.6.1", "in_general": "The crystal is relaxed with density functional theory in VASP, a plane-wave PAW code, using OFR2, a meta-GGA functional that takes the density's Laplacian in place of the orbitals' kinetic energy, with spin. DFT starts from a learned potential's guess (PET-MAD or PET-OMat) where that lies near the starting structure, and from the starting structure too where the guess goes far. A few collinear magnetic orders are tried wherever a moment survives, and the relaxation keeps the starting symmetry unless such an order lowers it. All this is at 0 K, for perfectly ordered crystals, without zero-point energy, spin–orbit coupling, a Hubbard U or long-range dispersion forces. VASP gives the energies, forces and stresses, and our own optimiser moves the atoms and the cell, with the stress corrected for the finite cutoff. In our tests 14 of 17 magnets with up to four atoms gave a result, for 4 to 38 core-hours each, and most larger ones hadn't after three hours on 16 CPUs. Its stress missed its energy's slope by enough to move the volumes of elemental H, Mn and Fe by 4 to 5%, and its forces on Zr were noisy by up to 0.08 eV/Å. Two elements that it doesn't take here converged in it to energies that seem too low by over 0.1 eV per atom, and a compound could do the same.", "caveats": ["In our tests this functional took one or more elements, which it isn't run on, to energies that seem too low by over 0.1 eV per atom. A compound could do the same."]}, "values": {"volume_Å3_per_atom": 14.92, "density_g_per_cm3": 11.54, "formation_energy_eV_per_atom": -0.482, "band_gap_eV": 0.0, "magnetic_order": "none"}, "structure": {"cell": {"a": 6.203}, "sites": [["Ni", "8c", 0.25, 0.25, 0.25], ["Hf", "4a", 0, 0, 0], ["Sn", "4b", 0.5, 0.5, 0.5]], "relaxed_in": "OFR2", "starting_structure": "a measured one from the Crystallography Open Database", "before_relaxation": {"space_group": "Fm-3m", "cell": {"a": 6.24}, "sites": [["Ni", "8c", 0.25, 0.25, 0.25], ["Hf", "4a", 0, 0, 0], ["Sn", "4b", 0.5, 0.5, 0.5]]}}, "measured": ["Measured at an unlisted temperature: a = 6.240 Å (Journal of Magnetism and Magnetic Materials 30, 374, 1983; COD 1523151). The relaxed volume is 1.8% smaller."], "notes_on_the_results": {"notes": ["Relaxed Ni₂HfSn: space group Fm-3m, 4 atoms in the primitive cell, 14.92 Å³ per atom, 11.54 g/cm³", "Neighbours: Ni has 4 Sn at 2.69 Å, 4 Hf at 2.69 Å and 6 Ni at 3.10 Å. Hf has 8 Ni at 2.69 Å and 6 Sn at 3.10 Å. Sn has 8 Ni at 2.69 Å and 6 Hf at 3.10 Å.", "Formation energy: −0.482 eV per atom, from ferromagnetic fcc Ni (space group Fm-3m), hcp Hf (space group P6_3/mmc) and grey Sn (space group Fd-3m).", "Magnetism: no moments. No lower state came from starting with parallel spins.", "Band gap (OFR2): none, so it is a metal. The density of states at the Fermi level, averaged over about 0.1 eV, is 0.50 per eV per atom."]}, "run_times": {"this_calculation": ["VASP, OFR2 single point, 4 runs (4 atoms, light settings): from 64 s (4×4×4 k-mesh, spin-polarised) to 1.9 min (7×7×7 k-mesh, spin-polarised) on 4 vCPUs (AMD EPYC), summing to 5.9 min.", "The learned potential PET-OMat, finite-difference Hessian to precondition DFT's relaxation, 2 runs (4 atoms): 10 s each on 4 vCPUs (AMD EPYC).", "VASP, OFR2 relaxation (4 atoms, 7×7×7 k-mesh, 3 steps): 3.1 min on 4 vCPUs (AMD EPYC).", "VASP, OFR2 relaxation (4 atoms, 12×12×12 k-mesh, 3 steps): 3.0 min on 16 vCPUs (AMD EPYC).", "VASP, OFR2 single point with band energies (4 atoms, 9×9×9 k-mesh, bands at 72 k-points): 2.6 min on 4 vCPUs (AMD EPYC).", "Together these used 96 vCPU-minutes."]}}